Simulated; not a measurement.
{"property": "how strain changes a hop's barrier", "host": "4H-SiC", "formula": "SiC", "defect": "an interstitial H", "symbol": "H_i", "method": "Plane-wave PAW DFT, in a supercell of 160 sites with one k-point away from Γ, Gaussian smearing of 0.01 eV and no symmetry, at 0 K and without vibrations, dispersion or spin–orbit coupling. The starts are the lowest form and the highest saddle of the lowest path for long-range travel that a search with elastic bands had found in r²SCAN, without strain and with an older build. r²SCAN relaxed the atoms to 0.005 eV/Å without strain, and to 0.01 at each strain of the series. The saddle, to twice those forces, came from a minimum-mode search that tested its curvature and order once but not its ends, and was mostly followed by relaxations across that mode and our own Newton steps along it. HSE06 and PBEsol each moved the atoms again, without strain. Each method has its own lattice and elastic constants, and its cutoff's middle is 570 eV in r²SCAN, 510 eV in HSE06 and 510 eV in PBEsol. Each relaxed cell was searched for lower electronic states. A strained one starts from the unstrained structure and magnetic order, so another form may come lower under strain. Dipoles come from the stress less the perfect supercell's, averaged over the defect's own symmetry. Charged formation energies have Kumagai and Oba's correction, with r²SCAN's static permittivity and its slope in the strain. Their dipoles take the band edge's own slope, in place of the program's estimated offset. A barrier is a plain difference of energies.", "known_error": "This kind missed its check against measurements. The main methods missed five measured migration volumes, all small, by 93% of their mean size on average. Only one was in a host with a gap, germanium, where r²SCAN has the right sign but over twice the size. No saddle's anisotropy was checked. A migration volume can depend on the supercell's size, mostly in oxides and Ge. In r²SCAN a larger supercell changed 13 of 77 migration volumes by over 10% and 0.5 Å³, with a median of 19% among those. Ten of them were among the 32 in oxides, and two among the five in Ge.", "definitions": "Strain and stress are positive in tension. The conventional cell's a lies along x and its b in the plane of x and y, and tensors are listed as xx, yy, zz, yz, xz and xy. The elastic dipole is minus the formation energy's slope in the strain, with the atoms' chemical potentials fixed. The relaxation volume is that energy's slope in the pressure, where 1 Å³ is 6.24 meV/GPa. It's the crystal's change of volume at a fixed number of sites. An atom's listed neighbours are only its nearest, and may leave out bonds that are over about a tenth longer. A charged defect's values depend on where its electrons go, and have the Fermi level tied to the valence band's top unless they name the conduction band. Where a strain splits either edge, dipoles and slopes take its mean. The barrier is the saddle's energy over the lowest form's, which needn't lie beside it, and leaves out the defect's formation. The migration dipole is the saddle's less the mean over the lowest form's orientations, and a positive migration volume means that pressure raises the barrier. Under biaxial strain the crystal is a film on the named plane with a free face, and under uniaxial stress a bar along the named direction with free sides, both by linear elasticity. Slopes are for the printed orientation under each equivalent plane or direction. The series takes at each sign the one that lowers the energy most, as if the defect could turn, and does so for the form and the saddle separately, so it gives the easiest copy of this hop, which needn't be enough for long-range travel. The barrier's slopes hold only while a strain splits the lowest form's orientations by less than kT.", "notes": ["Another form lay within 0.15 eV of the lowest, and could fall below it under strain.", "This charge needn't be the stable one at a given Fermi level.", "Without strain, one such path runs only within one plane, or any equivalent one, and the search found none as low that spreads further.", "At a biaxial strain of +2% in r²SCAN, the lowest form may have changed its form, as an atom moved 0.46 Å."], "host_crystal": {"space_group": "P6_3mc", "a_b_c_Å": {"r²SCAN": [3.078, 3.078, 10.077], "HSE06": [3.073, 3.073, 10.056], "PBEsol": [3.078, 3.078, 10.075]}, "volume_per_atom_Å3": {"r²SCAN": 10.33, "HSE06": 10.28, "PBEsol": 10.33}, "bulk_modulus_GPa": {"r²SCAN": 227, "HSE06": 232, "PBEsol": 222}, "elastic_constants_in_r²SCAN_GPa": {"C11": 525, "C12": 108, "C13": 51, "C33": 573, "C44": 172, "C66": 208}, "band_gap_eV": {"r²SCAN": 2.61, "HSE06": 3.15, "PBEsol": 2.12}, "gap_under_pressure_meV_per_GPa": {"r²SCAN": 2.3, "HSE06": 2.3, "PBEsol": 1.1}}, "lowest_form": {"charge": 1, "net_spin_μB": 0, "structure_in_r²SCAN": {"point_group_within_0.1_Å": "m", "in_words": "One H lies between the sites, with 1 C at 1.11 Å.", "nearest_atoms_Å": ["H 0.00 0.00 0.00", "C 0.96 0.54 0.09"]}, "Bader_charges_and_volumes_in_r²SCAN": "H +0.10 e and 2.5 Å³; the perfect host's C -2.89 e and 16.5 Å³; the perfect host's Si +2.89 e and 4.2 Å³", "elastic_dipole_eV": {"r²SCAN": [2.5, 5.6, 0.8, -0.5, -0.8, -2.7], "HSE06": [2.2, 5.3, 0.7, -0.5, -0.9, -2.7], "PBEsol": [2.4, 5.2, 0.8, -0.6, -1.1, -2.4]}, "relaxation_volume_Å3": {"r²SCAN": 2.1, "HSE06": 1.9, "PBEsol": 2.0}, "relaxation_volume_with_the_Fermi_level_at_the_conduction_band_Å3": {"r²SCAN": 2.5, "HSE06": 2.2, "PBEsol": 2.2}}, "saddle": {"charge": 1, "net_spin_μB": 0, "structure_in_r²SCAN": {"point_group_within_0.1_Å": "m", "in_words": "One H lies between the sites, with 2 C at 1.48 Å and 1 Si at 1.63 Å.", "nearest_atoms_Å": ["H 0.00 0.00 0.00", "C 0.49 -1.39 0.18", "C -0.96 1.12 0.18", "Si -1.16 -0.67 0.93"]}, "Bader_charges_and_volumes_in_r²SCAN": "H +0.19 e and 2.3 Å³", "elastic_dipole_eV": {"r²SCAN": [4.3, 0.1, 1.2, -0.1, -0.1, 3.6], "HSE06": [3.9, -0.3, 1.1, 0.0, 0.0, 3.7], "PBEsol": [4.1, 0.3, 1.0, 0.0, 0.1, 3.3]}, "relaxation_volume_Å3": {"r²SCAN": 1.3, "HSE06": 1.1, "PBEsol": 1.3}, "relaxation_volume_with_the_Fermi_level_at_the_conduction_band_Å3": {"r²SCAN": 1.7, "HSE06": 1.4, "PBEsol": 1.5}}, "hop": {"largest_moves_between_its_ends": "H by (0.6, -0.9, 0.0) Å", "barrier_eV": {"r²SCAN": 0.56, "HSE06": 0.58, "PBEsol": 0.45}, "migration_dipole_eV": {"r²SCAN": [0.2, -3.9, 0.4, -0.1, -0.1, 3.6], "HSE06": [0.2, -4.0, 0.4, 0.0, 0.0, 3.7], "PBEsol": [0.3, -3.5, 0.2, 0.0, 0.1, 3.3]}, "migration_volume_Å3": {"r²SCAN": -0.8, "HSE06": -0.8, "PBEsol": -0.7}, "slopes_of_the_barrier": {"meV_per_%_of_biaxial_strain": {"(0 0 1)": {"r²SCAN": 38, "HSE06": 39, "PBEsol": 32}}, "meV_per_%_of_strain_under_uniaxial_stress": {"[1 0 0], [1 1 0]": {"r²SCAN": -10, "HSE06": -10, "PBEsol": -11}, "[0 1 0]": {"r²SCAN": 65, "HSE06": 67, "PBEsol": 59}}}, "classical_rates_with_an_assumed_prefactor_of_1e13_per_s": {"at_400_°C": {"log10_of_hops_per_s": {"r²SCAN": 8.8, "HSE06": 8.6, "PBEsol": 9.6}, "factor_at_1_GPa_of_pressure": {"r²SCAN": 1.1, "HSE06": 1.1, "PBEsol": 1.1}, "range_of_the_methods_in_decades": 1.0}, "at_1000_°C": {"log10_of_hops_per_s": {"r²SCAN": 10.8, "HSE06": 10.7, "PBEsol": 11.2}, "factor_at_1_GPa_of_pressure": {"r²SCAN": 1.0, "HSE06": 1.0, "PBEsol": 1.0}, "range_of_the_methods_in_decades": 0.5}}}, "agreement_of_the_methods": "Each of the defect's volumes and slopes has 3 methods. Of the 8 that aren't close to zero, they agree on every sign, and their range is a median 11% of the largest size.", "series_in_r²SCAN": {"hydrostatic_pressure": {"volume_change_%": [-1.5, 0.0, 1.5], "pressure_GPa": [3.51, 0.0, -3.3], "lowest_form": {"mean_distance_from_H_to_its_1_nearest_C_Å": [1.108, 1.109, 1.11]}, "saddle": {"mean_distance_from_H_to_its_2_nearest_C_Å": [1.478, 1.484, 1.49]}, "barrier_eV": [0.543, 0.559, 0.575]}, "biaxial_strain_on_(0 0 1)": {"strain_%": [-2.0, -1.0, 0.0, 1.0, 2.0], "stress_GPa": [-13.58, -6.51, 0.0, 5.98, 11.45], "volume_change_per_unit_strain": 1.82, "lowest_form": {"mean_distance_from_H_to_its_1_nearest_C_Å": [1.104, 1.107, 1.109, 1.112, 1.109]}, "saddle": {"mean_distance_from_H_to_its_2_nearest_C_Å": [1.459, 1.471, 1.484, 1.496, 1.509]}, "barrier_eV": [0.486, 0.522, 0.559, 0.599, 0.663]}, "uniaxial_stress_along_[1 0 0]_unless_another_is_named": {"strain_%": [-1.0, 0.0, 1.0], "stress_GPa": [-5.12, 0.0, 4.86], "volume_change_per_unit_strain": 0.73, "lowest_form": {"direction": ["[1 0 0]", null, "[0 1 0]"], "mean_distance_from_H_to_its_1_nearest_C_Å": [1.109, 1.109, 1.109]}, "saddle": {"direction": ["[0 1 0]", null, "[1 0 0]"], "mean_distance_from_H_to_its_2_nearest_C_Å": [1.471, 1.484, 1.485]}, "barrier_eV": [0.515, 0.559, 0.588]}}, "run_times": ["r²SCAN relaxation and search for lower states of the perfect supercell, in the DFT code (160 atoms): 89 s on 8 vCPUs (AMD EPYC).", "r²SCAN relaxation and search for lower states, in the DFT code (161 atoms): 73 s on 8 vCPUs (AMD EPYC).", "r²SCAN relaxations and searches for lower states under strain of the perfect supercell, in the DFT code, 4 runs (160 atoms): 114 to 222 s each on 8 vCPUs (AMD EPYC).", "r²SCAN relaxations and searches for lower states under strain, in the DFT code (161 atoms): 610 s on 8 vCPUs (AMD EPYC).", "r²SCAN saddle search and search for lower states, in the DFT code (161 atoms): 250 s on 8 vCPUs (AMD EPYC).", "r²SCAN saddle searches and searches for lower states under strain, in the DFT code (161 atoms): 452 s on 8 vCPUs (AMD EPYC).", "HSE06 relaxation and search for lower states of the perfect supercell, in the DFT code (160 atoms): 21 s on one H100.", "HSE06 relaxation and search for lower states, in the DFT code (161 atoms): 26 s on one H100.", "HSE06 saddle search and search for lower states, in the DFT code (161 atoms): 21 s on one H200.", "PBEsol relaxation and search for lower states of the perfect supercell, in the DFT code (160 atoms): 37 s on 8 vCPUs (AMD EPYC).", "PBEsol relaxation and search for lower states, in the DFT code (161 atoms): 50 s on 8 vCPUs (AMD EPYC).", "PBEsol saddle search and search for lower states, in the DFT code (161 atoms): 40 s on 8 vCPUs (AMD EPYC)."]}